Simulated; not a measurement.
{"formula": "CoAs2O6", "space_group": "P-31m", "property": "magnetic ground state among collinear orders", "method": {"name": "r²SCAN+U (U = 2.3 eV on Co)", "program": "dft", "known_error": "On oxides and halides with a U in our tests, it told rightly whether a magnet has a net moment or is an antiferromagnet in 158 of 184, missed measured ordered moments by 0.3 μB on average, and gave an order to 10 of 11 that really have none."}, "notes": ["The moments are spins alone, and a site's is that within a sphere whose radius is about 0.4 of its atom's shortest bond.", "In our tests on oxides, the gap in r²SCAN with a U missed measured ones by 0.5 eV on average, and was about as often too wide as too narrow."], "caution": "Some of these results are doubtful; see the notes after them.", "structure": {"cell": {"a": 4.789, "c": 4.503}, "sites": [["Co", "1a", 0, 0, 0], ["As", "2d", "1/3", "2/3", 0.5], ["O", "6k", 0.3638, 0, 0.276]], "relaxed_in": "r²SCAN+U (U = 2.3 eV on Co)", "starting_structure": "a calculated one from the Materials Project"}, "values": {"magnetic_order": "antiferromagnetic", "kind_of_order_is_decided_in_this_method": true, "net_moment_μB_per_formula_unit": 0.0, "site_moments_μB": {"Co": [2.67, -2.67]}, "list_of_orders": [{"order": "the ground state's order (spins opposed in all of the Co–Co pairs at 4.50 Å and none at 4.79 Å)", "energy_meV_per_magnetic_atom": -6.9}, {"order": "spins opposed in half of the Co–Co pairs at 4.50 Å and 2/3 at 4.79 Å", "energy_meV_per_magnetic_atom": -5.8}, {"order": "spins opposed in none of the Co–Co pairs at 4.50 Å and 2/3 at 4.79 Å", "energy_meV_per_magnetic_atom": -4.6}, {"order": "spins opposed in all of the Co–Co pairs at 4.50 Å and 2/3 at 4.79 Å", "energy_meV_per_magnetic_atom": -2.5}, {"order": "parallel spins", "energy_meV_per_magnetic_atom": 0}]}, "measured": ["The measured magnetic order is antiferromagnetic, with k = (0, 0, 1/2), by neutron diffraction, on a powder, at low temperature (Nakua and Greedan, Journal of Solid State Chemistry, 1995).", "A real order can be non-collinear, or repeat over a longer distance than any of the few arrangements that are calculated."], "ground_state": {"method": "r²SCAN+U", "program": "dft", "energy_above_hull_meV_per_atom": 0}, "notes_on_the_results": {"notes": ["By their coarse meshes of k-points, the list's energies can be several meV off.", "Spins are opposed in all of the Co–Co pairs at 4.50 Å and in none at 4.79 Å. The spins form alternating (001) layers, 4.5 Å apart.", "This is the lowest state found from seven collinear starts. The list's distances and energies, per Co, are from rougher runs with fewer k-points, on the structure relaxed from parallel spins. With the full k-points, and relaxed only where that promised a gain, this state lies 6.9 meV per Co below parallel spins. The list leaves out the state without moments, which lies at +2712.", "The electrons with a U may settle in several states, and this is the lowest that a search found in this cell."]}}